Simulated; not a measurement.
{"formula": "Sr2CaWO6", "space_group": "P2_1/c", "property": "relaxed structure and ground state", "method": {"name": "rev-vdW-DF2", "program": "VASP 6.6.1", "in_general": "The crystal is relaxed with density functional theory in VASP, a plane-wave PAW code, using rev-vdW-DF2, a nonlocal van der Waals functional, with spin. DFT starts from a learned potential's guess (PET-MAD or PET-OMat) where that lies near the starting structure, and from the starting structure too where the guess goes far. A few collinear magnetic orders are tried wherever a moment survives, and the relaxation keeps the starting symmetry unless such an order lowers it. All this is at 0 K, for perfectly ordered crystals, without zero-point energy, spin–orbit coupling or a Hubbard U. VASP gives the energies, forces and stresses, and our own optimiser moves the atoms and the cell, with the stress corrected for the finite cutoff."}, "structure": {"cell": {"a": 5.759, "b": 5.885, "c": 10.029, "beta": 125.2}, "sites": [["Sr", "4e", 0.2386, 0.044, 0.7486], ["Ca", "2a", 0, 0, 0], ["W", "2d", 0.5, 0, 0.5], ["O", "4e", 0.1889, 0.1875, 0.459], ["O", "4e", 0.2681, 0.731, 0.4513], ["O", "4e", 0.3572, 0.0278, 0.2725]], "relaxed_in": "rev-vdW-DF2", "starting_structure": "a measured one from the Crystallography Open Database", "before_relaxation": {"space_group": "P2_1/c", "cell": {"a": 5.8, "b": 5.813, "c": 10.047, "beta": 125.23}, "sites": [["Sr", "4e", 0.2488, 0.0358, 0.7498], ["Ca", "2a", 0, 0, 0], ["W", "2d", 0.5, 0, 0.5], ["O", "4e", 0.181, 0.169, 0.458], ["O", "4e", 0.299, 0.717, 0.46], ["O", "4e", 0.355, 0.018, 0.276]]}}, "values": {"volume_Å3_per_atom": 13.89, "density_g_per_cm3": 5.92, "formation_energy_eV_per_atom": -3.013, "band_gap_eV": 3.14, "least_direct_gap_eV": 3.19, "magnetic_order": "none"}, "measured": ["Measured at 293 K: a = 5.800 Å, b = 5.813 Å, c = 10.047 Å and β = 125.23° (Madariaga et al., Acta Crystallographica B, 2010; COD 2104688). The relaxed volume is 0.4% larger. In the measured cell, the relaxed fractional coordinates put every atom within 0.17 Å of its measured place."], "notes_on_the_results": {"notes": ["Relaxed Sr₂CaWO₆: space group P2_1/c, 20 atoms in the primitive cell, 13.89 Å³ per atom, 5.92 g/cm³", "Neighbours: Sr has 8 O at 2.49 to 2.91 Å [2 more O at 3.34 to 3.41 Å]. Ca has 6 O (4 at 2.29 and 2 at 2.31 Å) [CaO₆ octahedron]. W has 6 O at 1.94 Å [WO₆ octahedron]. O1 has 1 W at 1.94 Å, 1 Ca at 2.29 Å and 3 Sr (1 at 2.52, 1 at 2.78 and 1 at 2.88 Å). O2 has 1 W at 1.94 Å, 1 Ca at 2.31 Å and 3 Sr (1 at 2.53, 1 at 2.75 and 1 at 2.91 Å). O3 has 1 W at 1.94 Å, 1 Ca at 2.29 Å and 2 Sr at 2.49 and 2.59 Å. The shortest Sr–Ca distance is 3.37 Å and Sr–W 3.38 Å.", "DFT ends in this structure both from the starting structure and from a learned potential's guess.", "Formation energy: −3.013 eV per atom, from fcc Sr (space group Fm-3m), fcc Ca (space group Fm-3m), bcc W (space group Im-3m) and O₂ molecules.", "Magnetism: no moments survive from a start with parallel spins.", "Band gap (rev-vdW-DF2): 3.14 eV, indirect, from a point near k = (0.03, 0.37, 0.18) to Γ. The least direct gap is 3.19 eV, at Γ. Here k is in the reciprocal axes of the conventional cell."]}, "run_times": {"this_calculation": ["VASP, rev-vdW-DF2 single point, 3 runs (20 atoms): from 2.7 min to 4.2 min (both of those: 24 k-points, spin-polarised, light settings) on 32 vCPUs (AMD EPYC), summing to 10 min.", "The learned potential PET-OMat, finite-difference Hessian to precondition DFT's relaxation, 2 runs (20 atoms): 11 to 12 s each on 4 vCPUs (AMD EPYC).", "VASP, rev-vdW-DF2 relaxation, 2 runs (20 atoms): 3.4 min (24 k-points, 3 steps) and 4.0 min (12 k-points, 6 steps) on 32 vCPUs (Intel Xeon).", "VASP, rev-vdW-DF2 single point with band energies (20 atoms, 36 k-points, bands at 164 k-points): 9.0 min on 32 vCPUs (AMD EPYC).", "Together these used 14 vCPU-hours."]}}